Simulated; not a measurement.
{"formula": "ZrV14W", "space_group": "Cmmm", "property": "electric field gradients and quadrupole couplings", "method": {"name": "r²SCAN", "program": "dft", "known_error": "In our tests on 74 crystals, none a known magnet or with a U, 83 quadrupole couplings lay typically 10% from the measured ones, but small ones can be far off, and in four salts with nearly degenerate d orbitals Fe's Mössbauer splittings were mostly 1.6 to 3 times too large."}, "notes": ["The gradients are for atoms at rest. Vzz is the tensor's principal value of largest size. A coupling is the size of eQVzz/h, for the isotope's tabulated quadrupole moment Q (Stone, IAEA, INDC(NDS)-0833, 2021). A site's number counts its element's sites in the structure's order.", "Spin–orbit coupling is left out, which can move the gradients at and beside W. In our tests it moved some heavy elements' by next to nothing, and Bi's in Bi₂Se₃ by over half.", "We haven't compared a gradient at W with measurement, so the known error doesn't cover it.", "The remaining notes are on the crystal's structure and ground state.", "r²SCAN can give a metal moments that are too large, or that the real one lacks, and can choose the wrong order."], "caution": "Some of these results are doubtful; see the notes after them.", "structure": {"cell": {"a": 6.15, "b": 8.709, "c": 8.563}, "sites": [["Zr", "2a", 0, 0, 0], ["V", "2c", 0.5, 0, 0.5], ["V", "2d", 0, 0, 0.5], ["V", "4e", 0.25, 0.25, 0], ["V", "4f", 0.25, 0.25, 0.5], ["V", "8n", 0, 0.2494, 0.2614], ["V", "8o", 0.2584, 0, 0.2618], ["W", "2b", 0.5, 0, 0]], "relaxed_in": "r²SCAN", "starting_structure": "a guess, made by putting other elements into a known structure and scaling its cell"}, "values": {"sites": {"Zr": {"Vzz_1e21_V_per_m2": -5.49, "asymmetry": 0.67, "isotope": "91Zr", "quadrupole_coupling_size_MHz": 23.4, "highest_NQR_line_MHz": 6.53}, "V1": {"Vzz_1e21_V_per_m2": 1.26, "asymmetry": 0.51, "Vzz_axis": "at 31° to its shortest bond (to V)", "isotope": "51V", "quadrupole_coupling_size_MHz": 1.59, "highest_NQR_line_MHz": 0.331}, "V2": {"Vzz_1e21_V_per_m2": -1.39, "asymmetry": 1.0, "isotope": "51V", "quadrupole_coupling_size_MHz": 1.75, "highest_NQR_line_MHz": 0.335}, "V3": {"Vzz_1e21_V_per_m2": 2.99, "asymmetry": 0.59, "Vzz_axis": "towards a neighbouring Zr", "isotope": "51V", "quadrupole_coupling_size_MHz": 3.75, "highest_NQR_line_MHz": 0.775}, "V4": {"Vzz_1e21_V_per_m2": 2.26, "asymmetry": 0.1, "Vzz_axis": "towards a neighbouring V", "isotope": "51V", "quadrupole_coupling_size_MHz": 2.84, "highest_NQR_line_MHz": 0.607}, "V5": {"Vzz_1e21_V_per_m2": 0.85, "asymmetry": 0.5, "Vzz_axis": "at 17° to its shortest bond (to V)", "isotope": "51V", "quadrupole_coupling_size_MHz": 1.06, "highest_NQR_line_MHz": 0.222}, "V6": {"Vzz_1e21_V_per_m2": 1.87, "asymmetry": 0.29, "Vzz_axis": "along its bonds to V and Zr", "isotope": "51V", "quadrupole_coupling_size_MHz": 2.35, "highest_NQR_line_MHz": 0.498}, "W": {"Vzz_1e21_V_per_m2": -9.12, "asymmetry": 0.75}}}, "ground_state": {"method": "r²SCAN", "program": "dft", "energy_above_hull_meV_per_atom": 61, "magnetic_order": "antiferromagnetic"}, "notes_on_the_results": {"notes": ["At V2, a coarser mesh of k-points changes the gradient by 5%.", "By Löwdin's projections, V3's d orbitals hold 3.95 electrons, and dxy + dx²−y² − (dxz + dyz)/2 − dz² is −0.05, with z along the axis of Vzz; V4's d orbitals hold 4.03 electrons, and dxy + dx²−y² − (dxz + dyz)/2 − dz² is −0.08, with z along the axis of Vzz; V6's d orbitals hold 3.98 electrons, and dxy + dx²−y² − (dxz + dyz)/2 − dz² is −0.10, with z along the axis of Vzz. These counts move charge from anions to cations, so they compare only between sites with like neighbours, and to about 0.03 electron. A positive imbalance makes Vzz more positive, but uneven p orbitals, which aren't counted, often outweigh it.", "At Zr and W, a coarser mesh of k-points may change the gradient by up to a quarter, or by 0.04 × 10²¹ V/m² where it is small.", "The gradients are those of the magnetic state, whose order, uneven filling of the orbitals or slight distortion can give a site a gradient or an asymmetry that the structure's symmetry forbids. Where it makes a site's atoms differ, the largest is given. Vzz runs from +1.20 to +1.87 at V6. An NQR line leaves out the hyperfine field of that order, which would split it.", "Where the asymmetry is near 1, Vzz's sign and axis say little.", "The remaining notes are on the crystal's structure and ground state.", "In its magnetic order, a distortion strains the crystal by up to 2.0% and shifts atoms by up to 0.02 Å, which is averaged out in the structure that is given."]}, "run_times": {"this_property": ["r²SCAN single point with electric field gradients, 2 runs (32 atoms, spin-polarised): 3.7 min (224 k-points) and 4.2 min (120 k-points) on 16 vCPUs.", "r²SCAN single point (32 atoms, 512 k-points, spin-polarised): 25 min on 16 vCPUs (Intel Xeon).", "Together these used 8.9 vCPU-hours."]}}